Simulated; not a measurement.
{"formula": "Mn3CrO8", "space_group": "R-3m", "property": "electric field gradients and quadrupole couplings", "method": {"name": "r²SCAN+U+rVV10 (U = 1.7 eV on Mn and 1 eV on Cr)", "program": "dft", "known_error": "In our tests on 74 crystals, none a known magnet or with a U, 83 quadrupole couplings lay typically 10% from the measured ones, but small ones can be far off, and in four salts with nearly degenerate d orbitals Fe's Mössbauer splittings were mostly 1.6 to 3 times too large."}, "notes": ["The gradients are for atoms at rest. Vzz is the tensor's principal value of largest size. A coupling is the size of eQVzz/h, for the isotope's tabulated quadrupole moment Q (Stone, IAEA, INDC(NDS)-0833, 2021). A site's number counts its element's sites in the structure's order.", "The gradients are those of the magnetic state, whose order, uneven filling of the orbitals or slight distortion can give a site a gradient or an asymmetry that the structure's symmetry forbids. Where it makes a site's atoms differ, the largest is given. An NQR line leaves out the hyperfine field of that order, which would split it.", "The remaining notes are on the crystal's structure and ground state.", "In our tests on oxides, the gap in r²SCAN with a U missed measured ones by 0.5 eV on average, and was about as often too wide as too narrow.", "r²SCAN+U+rVV10 can choose the wrong magnetic order, or give one to a crystal that really has none."], "caution": "The crystal's structure or ground state is in some doubt; see the notes after the results.", "values": {"sites": {"Mn": {"Vzz_1e21_V_per_m2": 1.95, "asymmetry": 0.34, "Vzz_axis": "at 63° to its shortest bond (to O)", "isotope": "55Mn", "quadrupole_coupling_size_MHz": 15.6, "highest_NQR_line_MHz": 4.58}, "Cr": {"Vzz_1e21_V_per_m2": 11.4, "asymmetry": 0.0, "isotope": "53Cr", "quadrupole_coupling_size_MHz": 41.5, "highest_NQR_line_MHz": 20.7}, "O1": {"Vzz_1e21_V_per_m2": -3.04, "asymmetry": 0.0, "isotope": "17O", "quadrupole_coupling_size_MHz": 1.88, "highest_NQR_line_MHz": 0.564}, "O2": {"Vzz_1e21_V_per_m2": -3.47, "asymmetry": 0.33, "isotope": "17O", "quadrupole_coupling_size_MHz": 2.15, "highest_NQR_line_MHz": 0.631}}}, "structure": {"cell": {"a": 5.744, "c": 13.197}, "sites": [["Mn", "9d", 0.5, 0, 0.5], ["Cr", "3b", 0, 0, 0.5], ["O", "6c", 0, 0, 0.2384], ["O", "18h", 0.1659, 0.8341, 0.0955]], "relaxed_in": "r²SCAN+U+rVV10 (U = 1.7 eV on Mn and 1 eV on Cr)", "starting_structure": "a calculated one from the Alexandria database"}, "ground_state": {"method": "r²SCAN+U+rVV10", "program": "dft", "energy_above_hull_meV_per_atom": 119, "magnetic_order": "ferromagnetic", "kind_of_order_is_decided_in_this_method": false}, "notes_on_the_results": {"notes": ["By Löwdin's projections, Mn's d orbitals hold 4.97 electrons, and dxy + dx²−y² − (dxz + dyz)/2 − dz² is −0.02, with z along the axis of Vzz. These counts move charge from anions to cations, so they compare only between sites with like neighbours, and to about 0.03 electron. A positive imbalance makes Vzz more positive, but uneven p orbitals, which aren't counted, often outweigh it.", "The remaining notes are on the crystal's structure and ground state.", "Another structure of this formula, one from the Materials Project in space group P6_3mc, lies 44 meV per atom below the crystal.", "The magnetic order is undecided, since the lowest states are too close to rank with confidence.", "The gap depends on the order: in r²SCAN+U+rVV10 and on the same k-points, another state, with opposed spins and no net moment, has a gap that is 0.10 eV wider.", "The electrons with a U may settle in several states, and this is the lowest that a search found in this cell."]}, "run_times": {"this_property": ["r²SCAN+U+rVV10 single point with electric field gradients (12 atoms, 400 k-points, spin-polarised): 13 s on 16 vCPUs (AMD EPYC).", "r²SCAN+U+rVV10 single point (12 atoms, 400 k-points, spin-polarised): 11 s on 16 vCPUs (Intel Xeon).", "Together these used 6.4 vCPU-minutes."]}}